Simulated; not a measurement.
{"formula": "MnGa2AlSe6", "space_group": "C2/c", "property": "band gap", "method": {"name": "HSE06, without phonons or spin–orbit coupling", "program": "dft", "known_error": "In our tests HSE06 and r²SCAN disagreed on which magnets are half-metals, as on Co₂MnSi and Co₂FeSi, and we have no test of one spin's gap against measurement."}, "notes": ["HSE06 exaggerates a metal's splitting of the spins, and can make a half-metal of one that really has no such gap, or no moments.", "The calculation keeps the crystal's symmetry, so it could miss a gap that needs orbitals or charges to order, or atoms to pair.", "The remaining notes are on the crystal's structure and ground state.", "Without a U, r²SCAN can turn an insulating sulfide or selenide with moments into a metal, as r²SCAN did GaV₄S₈ in our tests, though most such metals had no gap in HSE06 either.", "r²SCAN can give a metal moments that are too large, or that the real one lacks, and can choose the wrong order."], "structure": {"cell": {"a": 12.264, "b": 11.393, "c": 6.571, "beta": 100.34}, "sites": [["Mn", "4e", 0, 0.0947, 0.25], ["Ga", "8f", 0.1826, 0.4078, 0.2943], ["Al", "4e", 0, 0.7413, 0.25], ["Se", "8f", 0.112, 0.0876, 0.624], ["Se", "8f", 0.1262, 0.235, 0.0962], ["Se", "8f", 0.1275, 0.4097, 0.6256]], "relaxed_in": "r²SCAN", "starting_structure": "a calculated one from the Alexandria database"}, "values": {"band_gap_eV": 0.0, "gap_of_one_spin_eV": 1.72}, "ground_state": {"method": "r²SCAN", "program": "dft", "energy_above_hull_meV_per_atom": 93, "band_gap_eV": 0.0, "magnetic_order": "ferromagnetic"}, "notes_on_the_results": {"notes": ["The valence and conduction bands overlap, by at least 0.12 eV.", "It is a half-metal in HSE06: the minority spin has a gap of 1.72 eV, with the Fermi level about 0.3 eV above the gap's lower edge.", "In r²SCAN it is a half-metal too."]}, "run_times": {"this_property": ["HSE06 single point with band energies, 2 runs (20 atoms, 36 k-points, bands at 14 k-points, spin-polarised): 79 s to 1.8 min each on 32 vCPUs (Intel Xeon).", "PBEsol+U single point, 2 runs (20 atoms, 9 k-points, spin-polarised): 15 to 16 s each on 4 vCPUs (Intel Xeon).", "PBEsol+U search for the lowest filling of the orbitals (20 atoms, 9 k-points, spin-polarised, light settings): 21 s on 4 vCPUs (Intel Xeon).", "Together these used 1.7 vCPU-hours."]}}